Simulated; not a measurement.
{"formula": "BaSc2Ge3O10", "space_group": "P2_1/m", "property": "large polarons", "method": {"name": "r²SCAN, by Fröhlich's model and Feynman's solution of it, from the band masses, the Born charges and the vibrations at Γ", "program": "dft", "known_error": "In our tests on six simple semiconductors and halides, the electrons' coupling lay within 20% of the value that follows from measurements in five (listed by Devreese, arXiv:cond-mat/0004497) and was half of it in CuCl (whose measured phonon we took from memory), and holes, edges of d or f bands and compounds of Pb, Bi or Po weren't tested."}, "notes": ["Masses are in electron masses, at the polar phonons' energy from each band edge, and α is the Fröhlich coupling. The model leaves out short-range forces, which can trap a carrier whatever its α.", "Here k is in the reciprocal vectors of the cell that is given.", "The remaining notes are on the crystal's structure and ground state.", "The gap in r²SCAN is typically 20 to 30% too narrow, by our tests."], "structure": {"cell": {"a": 5.455, "b": 12.153, "c": 6.725, "beta": 107.66}, "sites": [["Ba", "2e", 0.2216, 0.25, 0.4681], ["Sc", "4f", 0.1408, 0.6043, 0.169], ["Ge", "2e", 0.4353, 0.25, 0.0204], ["Ge", "4f", 0.3028, 0.5434, 0.7011], ["O", "2e", 0.1229, 0.25, 0.8504], ["O", "2e", 0.7026, 0.25, 0.9314], ["O", "4f", 0.1122, 0.5344, 0.8704], ["O", "4f", 0.122, 0.606, 0.4709], ["O", "4f", 0.4394, 0.1378, 0.1873], ["O", "4f", 0.4707, 0.0767, 0.695]], "relaxed_in": "r²SCAN", "starting_structure": "a guess, made by putting other elements into another crystal's structure, and relaxing or resizing it with learned potentials"}, "values": {"electron_frohlich_coupling": 2.41, "electron_polaron_binding_meV": 146, "electron_polaron_mass_m_e": 0.94, "hole_frohlich_coupling": 8.43, "hole_polaron_binding_meV": null, "hole_polaron_mass_m_e": null, "mean_longitudinal_polar_phonon_meV": 59}, "ground_state": {"method": "r²SCAN", "program": "dft", "energy_above_hull_meV_per_atom": 0, "magnetic_order": "none"}, "notes_on_the_results": {"notes": ["ε∞ is 3.53 and ε₀ is 11.9, and 1/ε∞ − 1/ε₀, as a mean over directions, is 0.199. The longitudinal polar modes that screen most lie between 15 and 108 meV. One mean stands for them only roughly.", "Electrons, at Γ: the conductivity mass is 0.58, and α uses ⟨√m⟩² = 0.56. Summed over the polar modes, α is 2.41, and with a mean phonon of 59 meV the length √(ħ/2mω) is 10.7 Å. The polaron is bound by 146 meV, and its mass is 0.94.", "Holes, at the zone-boundary point k = (0, 0, 0.5): the conductivity mass is 7.9, and α uses ⟨√m⟩² = 7.0. Summed over the polar modes, α is 8.43, and with a mean phonon of 59 meV the length √(ħ/2mω) is 3.0 Å. The polaron is bound by 615 meV, and its mass is 410. With the band's anisotropy, the coupling adds to the polaron's mass, to first order, as α = 9.44 would in a round band. By direction and band, the masses run from about 4.1 to 20 or more, so one mass stands for them only roughly. The polaron's binding and mass count as no value, since so strongly coupled a carrier may well trap itself and hop, which a large polaron's model doesn't describe. Many carriers would lie further from the edge than the band was followed, so the conductivity mass and the polaron's mass are rough. At Γ the valence bands are within 0.04 eV of this edge, which a parabola with that conductivity mass wouldn't be, so the holes' values are rough.", "Each band within 0.12 eV of an edge is calculated out to 0.4 Å⁻¹ from it, and interpolated smoothly between the calculated directions. The conductivity mass is from the carriers' mean squared speed in those bands, by Boltzmann's weights. Their kT is set to two fifths of the phonons' energy, so that a parabolic band's current would be carried at that energy.", "For the coupling and the range of masses, a band is taken as a parabola in each direction, which understates α and the polaron's mass where it flattens further out. Where it doesn't reach the phonons' energy, the parabola is fitted where it comes nearest to that, and is rough. In the coupling, a split-off band counts by its Boltzmann factor at 300 K, or is left out if it's over 0.04 eV away and flat in some direction. A polaron's mass is the conductivity mass times the factor that Feynman's whole solution gives for the ellipsoid that best fits its band."]}, "run_times": {"this_property": ["r²SCAN DFPT Γ-point phonons, permittivity and Born charges with their ground state (32 atoms, 24 k-points, further k-points of its own for the field's response): 1.8 min on 16 vCPUs (AMD EPYC).", "r²SCAN single point with band energies, 2 runs (32 atoms, 24 k-points, bands at 105 k-points): 18 to 24 s each on 16 vCPUs (AMD EPYC).", "Together these used 41 vCPU-minutes."]}}